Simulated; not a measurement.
{"formula": "Lu2(CN2)3", "space_group": "R32", "property": "elastic stiffness", "method": {"name": "r²SCAN, from the stresses under strains of about 1% with the atoms relaxed, at 0 K", "program": "dft", "known_error": "In our tests of r²SCAN on semiconductors and insulators without moments, the bulk modulus was typically 6% from the measured one (167 crystals), and the shear modulus 4%, mostly too high (57)."}, "notes": ["The constants are the independent ones, in Voigt's notation, with x along a and y in the plane of a and b.", "The first three moduli are a polycrystal's, as Hill's means of Reuss's and Voigt's bounds, and they give the sound speeds and the Debye temperature. The hydrostatic bulk modulus is a single crystal's, in the limit of zero pressure. The minimum conductivity is Cahill's estimate of what vibrations alone would carry in the same solid fully disordered, at high temperature, and isn't the crystal's.", "An elastically stable crystal can still have unstable vibrations.", "The remaining notes are on the crystal's structure and ground state.", "A real form can lie above another if it is made at high pressure or temperature. DFT can also misrank two forms, as r²SCAN puts rutile above anatase, and hcp Co above bcc.", "The gap in r²SCAN is typically 20 to 30% too narrow, by our tests."], "caution": "Some of these results are doubtful; see the notes after them.", "structure": {"cell": {"a": 6.223, "c": 14.921}, "sites": [["Lu", "6c", 0, 0, 0.173], ["C", "9d", 0.2865, 0, 0], ["N", "18f", 0.0059, 0.4287, 0.5915]], "relaxed_in": "r²SCAN", "starting_structure": "a calculated one from the Materials Project"}, "values": {"bulk_modulus_GPa": 89.4, "shear_modulus_GPa": 28.5, "young_modulus_GPa": 77.4, "poisson_ratio": 0.36, "elastically_stable": true, "elastic_constants_GPa": {"C11": 91.7, "C12": 56.5, "C13": 85.9, "C33": 309, "C44": 28.8, "C14": -1.5}, "density_g_per_cm3": 4.68, "hydrostatic_bulk_modulus_GPa": 73.4, "bulk_modulus_bounds_GPa": [73.4, 105], "shear_modulus_bounds_GPa": [24.4, 32.6], "universal_anisotropy_index": 2.1, "bulk_over_shear_modulus": 3.13, "young_moduli_along_x_y_z_GPa": [51.9, 51.9, 209], "linear_compressibilities_along_x_y_z_per_TPa": [7.19, 7.19, -0.76], "longitudinal_sound_speed_km_per_s": 5.22, "transverse_sound_speed_km_per_s": 2.47, "mean_sound_speed_km_per_s": 2.78, "debye_temperature_K": 334, "minimum_lattice_thermal_conductivity_W_per_m_K": 0.92}, "ground_state": {"method": "r²SCAN", "program": "dft", "energy_above_hull_meV_per_atom": 47, "magnetic_order": "none"}, "notes_on_the_results": {"notes": ["The crystal is so anisotropic that its polycrystal's bulk modulus, and what follows from that, is only a rough guide.", "The remaining notes are on the crystal's structure and ground state.", "The crystal lies 47 meV per atom above another structure of this formula, a measured one (COD 4306067) in space group R-3c."]}, "run_times": {"this_property": ["r²SCAN relaxation in a fixed cell for the elastic constants, 4 runs (11 atoms, 5×5×5 k-mesh): from 11 s (5 steps) to 19 s (6 steps) on 16 vCPUs (AMD EPYC), summing to 59 s.", "r²SCAN relaxation in a fixed cell for the elastic constants (11 atoms, 5×5×5 k-mesh, 2 steps): 16 s on 4 vCPUs (AMD EPYC).", "Together these used 17 vCPU-minutes."]}}